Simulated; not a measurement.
{"formula": "FeB", "space_group": "Pnma", "property": "the elastic constants, and the bulk, shear and Young's moduli", "method": {"name": "small strains, starting from the crystal as relaxed in r²SCAN+D4", "program": "our DFT code", "run_in": "r²SCAN+D4", "as_run": ["Our DFT code strained the relaxed crystal, in r²SCAN+D4."], "in_general": "The cell is strained slightly along each independent direction, its atoms are relaxed, and the elastic constants are read from the stresses, in the ground state's own method and magnetic order. The moduli are Hill's means for a dense polycrystal at 0 K. They say how a perfect crystal gives at first, and nothing of when it yields or breaks. Our DFT code, VASP or ABINIT gives the forces and stresses, and our own scripts fit the constants to them. Outside our DFT code they also relax the atoms, and they correct VASP's stress for its cutoff."}, "notes": ["Our DFT code strained the relaxed crystal, in r²SCAN+D4."], "structure": {"cell": {"a": 5.461, "b": 2.919, "c": 4.034}, "sites": [["Fe", "4c", 0.1805, 0.25, 0.121], ["B", "4c", 0.0358, 0.25, 0.6162]], "relaxed_in": "r²SCAN+D4", "starting_structure": "a measured one from the Crystallography Open Database"}, "values": {"bulk_modulus_in_GPa": 243, "shear_modulus_in_GPa": 169, "Young's_modulus_in_GPa": 412}, "notes_on_the_results": {"notes": ["Elastic constants in GPa (atoms relaxed under strains of about 2%, x along a and y in the plane of a and b, averaged over magnetic domains): C₁₁ = 365, C₁₂ = 179, C₁₃ = 127, C₂₂ = 506, C₂₃ = 123, C₃₃ = 473, C₄₄ = 197, C₅₅ = 160, C₆₆ = 202.", "A polycrystal, by Hill's mean: bulk modulus 243 GPa, shear modulus 169 GPa, Young's modulus 412 GPa, Poisson's ratio 0.22.", "A scan of these strained cells with the program dftd4 found no sharp step in D4."]}, "run_times": {"this_calculation": ["Our DFT code, r²SCAN+D4 relaxation in a fixed cell for the elastic constants, 9 runs (16 atoms, 1,330 k-points, spin-polarised): from 1.8 min (3 steps) to 9.5 min (4 steps) on 16 vCPUs, summing to 55 min.", "dftd4, D4 dispersion coefficients under strain (16 atoms): 1 s on 4 vCPUs (AMD EPYC).", "Together these used 15 vCPU-hours."]}}